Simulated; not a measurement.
{"material": "β-Al₀.₅Ga₁.₅O₃/β-AlIn₀.₂₅Ga₀.₇₅O₃ on β-Ga₂O₃(−201)", "family": "junctions of β-Ga₂O₃'s alloys", "design": {"substrate": "beta-Ga2O3", "face": "-201", "first": "beta-Al0.5Ga1.5O3", "second": "beta-AlIn0.25Ga0.75O3"}, "junction": "β-Al₀.₅Ga₁.₅O₃/β-AlIn₀.₂₅Ga₀.₇₅O₃ on β-Ga₂O₃(−201)", "structure": "β-gallia", "substrate": "β-Ga₂O₃", "face": "(−201)", "method": {"program": "dft", "version": "0.2.0 for most permittivities and relaxations of superlattices", "settings": "PAW at 520 eV. Each layer is relaxed in r²SCAN as a strained bulk crystal. Its band edges are those of a dielectric-dependent hybrid, which is PBE0 with its share of exact exchange set once to the inverse of the layer's electronic permittivity in r²SCAN. r²SCAN adds the shifts from a finer k-mesh and from spin–orbit coupling. The potentials at the atoms of an r²SCAN superlattice line up the two layers, whose middles are held while the interfaces relax, and the barriers are the mean of its two interfaces'."}, "check_against_measurements": {"summary": "The barrier for electrons was compared with 10 measured junctions of β-(Al,Ga)₂O₃ on β-Ga₂O₃ (Bhuiyan et al., 2020, 2021 and 2023; Wakabayashi et al., 2018), each a valence offset from photoemission plus measured gaps, with up to 52% Al, which was rounded to eighths. Its mean error was 0.07 eV in a value and 0.12 eV in a change between two junctions, but nine of the ten come from one laboratory and are uncertain by 0.15 to 0.2 eV, and four are on (100), which isn't offered here since its calculated value depends by up to 0.2 eV on where the alloy's cell is cut. The barrier for holes, on which the type of alignment rests, failed its check, and the face's effect, alloys with In or more Al, other substrates and the gaps are unchecked.", "properties": {"barrier for electrons": {"bar": "met", "least_change_taken_as_resolved": "0.2 eV"}}, "failed": {"barrier for holes": "an error in a change of 0.133 eV, against a bar of 0.06 and 0.125 for predicting no change"}}, "warnings": "An alloy is one small ordered cell, the interfaces are undoped, and the atoms don't vibrate. Whether a layer could be grown, or would relax its strain, separate or take another structure, is untested.", "definitions": "The barrier for electrons is the second layer's conduction edge less the first's, and that for holes is the first's valence edge less the second's. Of the four methods, the last is the result, and the only one that the check against measurements speaks of. The substrate only sets the lattice in the plane. Strain is positive under tension, against a lattice that in an alloy is interpolated linearly between calculated ones.", "barriers_from_the_first_layer_into_the_second_eV": {"r²SCAN": {"electrons": 0.307, "holes": -0.098}, "HSE06": {"electrons": 0.264, "holes": -0.078}, "dielectric-dependent hybrid": {"electrons": 0.313, "holes": 0.025}, "that hybrid with spin–orbit coupling": {"electrons": 0.313, "holes": 0.024}}, "calculated_alignment": "between straddling and staggered, as one barrier is under 0.1 eV", "layers": [{"material": "β-Al₀.₅Ga₁.₅O₃", "is_an_ordered_model_of_an_alloy": true, "strains_along_the_cell_vectors_in_the_plane_percent": [0.95, 1.06], "principal_strains_in_the_plane_percent": [0.95, 1.06], "strain_along_the_growth_percent": -0.75, "mean_bonds_A": {"Al–O": 1.952, "Ga–O": 2.0, "Ga–O in tetrahedra": 1.849}, "electronic_permittivity_r2scan": 3.57, "share_of_exact_exchange": 0.28, "orbitals_of_the_edges_r2scan": {"valence": {"O 2p": 0.984, "Ga 3d": 0.01}, "conduction": {"O 2s": 0.305, "O 2p": 0.045, "Al 3s": 0.078, "Ga 4s": 0.562, "Ga 4p": 0.009}}, "gap_eV": {"r²SCAN": 3.244, "HSE06": 4.371, "dielectric-dependent hybrid": 5.409, "that hybrid with spin–orbit coupling": 5.409}, "structure_before_relaxing_A": {"symbols": ["O", "O", "O", "O", "O", "O", "O", "O", "O", "O", "O", "O", "Al", "Ga", "Al", "Ga", "Ga", "Ga", "Ga", "Ga"], "cell": [[14.736743, 0.0, 0.0], [0.0, 3.039, 0.0], [3.377972, 0.0, 4.624077]], "positions": [[3.282477, 0.0, 1.003425], [10.650848, 1.5195, 1.003425], [13.048335, 0.0, 1.017297], [5.679963, 1.5195, 1.017297], [8.204587, 0.0, 1.22538], [15.572959, 1.5195, 1.22538], [9.910128, 0.0, 3.398696], [2.541756, 1.5195, 3.398696], [5.066381, 0.0, 3.60678], [12.434753, 1.5195, 3.60678], [14.832239, 0.0, 3.620652], [7.463867, 1.5195, 3.620652], [5.030761, 0.0, 0.027744], [12.399132, 1.5195, 0.027744], [13.083955, 0.0, 4.596332], [5.715583, 1.5195, 4.596332], [14.710956, 0.0, 1.78027], [7.342584, 1.5195, 1.78027], [3.40376, 0.0, 2.843807], [10.772131, 1.5195, 2.843807]]}, "structure_after_relaxing_A": {"symbols": ["O", "O", "O", "O", "O", "O", "O", "O", "O", "O", "O", "O", "Al", "Ga", "Al", "Ga", "Ga", "Ga", "Ga", "Ga"], "cell": [[14.736743, 0.0, 0.0], [0.0, 3.039, 0.0], [3.438344, 0.0, 4.616815]], "positions": [[3.378862, -0.0, 0.982559], [10.616387, 1.5195, 1.002012], [13.048662, 0.0, 1.018522], [5.714154, 1.5195, 0.951101], [8.254055, -0.0, 1.183468], [15.601822, 1.5195, 1.215454], [9.921033, 0.0, 3.433347], [2.573265, 1.5195, 3.401361], [5.126425, -0.0, 3.598293], [12.460933, 1.5195, 3.665714], [14.796225, 0.0, 3.634257], [7.5587, 1.5195, 3.614803], [5.054068, 0.0, 0.006472], [12.36268, 1.5195, 0.022532], [13.121019, -0.0, 4.610343], [5.812408, 1.5195, 4.594283], [14.721225, 0.0, 1.770674], [7.374949, 1.5195, 1.746745], [3.453862, -0.0, 2.846142], [10.800138, 1.5195, 2.87007]]}}, {"material": "β-AlIn₀.₂₅Ga₀.₇₅O₃", "is_an_ordered_model_of_an_alloy": true, "strains_along_the_cell_vectors_in_the_plane_percent": [0.11, 0.6], "principal_strains_in_the_plane_percent": [0.11, 0.6], "strain_along_the_growth_percent": -0.18, "mean_bonds_A": {"In–O": 2.132, "Al–O": 1.955, "Al–O in tetrahedra": 1.797, "Ga–O in tetrahedra": 1.841}, "electronic_permittivity_r2scan": 3.4, "share_of_exact_exchange": 0.294, "orbitals_of_the_edges_r2scan": {"valence": {"O 2p": 0.98, "Al 3p": 0.007}, "conduction": {"O 2s": 0.286, "O 2p": 0.09, "In 5s": 0.165, "Al 3s": 0.14, "Al 3p": 0.008, "Ga 4s": 0.296, "Ga 4p": 0.011}}, "gap_eV": {"r²SCAN": 3.452, "HSE06": 4.558, "dielectric-dependent hybrid": 5.746, "that hybrid with spin–orbit coupling": 5.746}, "structure_before_relaxing_A": {"symbols": ["O", "O", "O", "O", "O", "O", "O", "O", "O", "O", "O", "O", "In", "Al", "Al", "Al", "Al", "Ga", "Ga", "Ga"], "cell": [[14.736743, 0.0, 0.0], [0.0, 3.039, 0.0], [3.399113, 0.0, 4.64372]], "positions": [[3.287064, 0.0, 1.007687], [10.655436, 1.5195, 1.007687], [13.052986, 0.0, 1.021618], [5.684614, 1.5195, 1.021618], [8.21019, 0.0, 1.230586], [15.578561, 1.5195, 1.230586], [9.925667, 0.0, 3.413134], [2.557295, 1.5195, 3.413134], [5.082871, 0.0, 3.622101], [12.451243, 1.5195, 3.622101], [14.848792, 0.0, 3.636033], [7.480421, 1.5195, 3.636033], [5.030887, 0.0, 0.027862], [12.399259, 1.5195, 0.027862], [13.104969, 0.0, 4.615858], [5.736597, 1.5195, 4.615858], [14.719095, 0.0, 1.787832], [7.350723, 1.5195, 1.787832], [3.416761, 0.0, 2.855888], [10.785133, 1.5195, 2.855888]]}, "structure_after_relaxing_A": {"symbols": ["O", "O", "O", "O", "O", "O", "O", "O", "O", "O", "O", "O", "In", "Al", "Al", "Al", "Al", "Ga", "Ga", "Ga"], "cell": [[14.736743, 0.0, 0.0], [0.0, 3.039, 0.0], [3.457972, 0.0, 4.645334]], "positions": [[3.086415, -0.0, 1.039402], [10.767734, 1.5195, 0.932976], [13.088442, -0.0, 0.976015], [5.774013, 1.5195, 1.174379], [8.386043, 0.0, 1.196923], [15.463476, 1.5195, 1.257423], [10.16043, 0.0, 3.339848], [2.503892, 1.5195, 3.447463], [4.974859, -0.0, 3.753018], [12.619109, 1.5195, 3.677327], [14.897972, -0.0, 3.597919], [7.332486, 1.5195, 3.600368], [5.01572, -0.0, -0.014876], [12.409303, 1.5195, -0.00709], [13.279413, 0.0, 4.608712], [5.621607, 1.5195, 4.675388], [14.690687, -0.0, 1.784245], [7.488544, 1.5195, 1.744209], [3.359591, -0.0, 2.887664], [11.027418, 1.5195, 2.782024]]}}], "superlattice": {"thicknesses_A": {"β-Al₀.₅Ga₁.₅O₃": 13.9, "β-AlIn₀.₂₅Ga₀.₇₅O₃": 13.9}, "atoms_held": [1, 4, 7, 10, 13, 16, 19, 22, 25, 28, 31, 34, 37, 40, 43, 46, 49, 52, 55, 58, 61, 64, 67, 70, 73, 76, 79, 82, 85, 88, 91, 94, 97, 100, 103, 106, 109, 112, 115, 118], "structure_before_relaxing_A": {"symbols": ["O", "O", "O", "O", "O", "O", "O", "O", "O", "O", "O", "O", "O", "O", "O", "O", "O", "O", "O", "O", "O", "O", "O", "O", "O", "O", "O", "O", "O", "O", "O", "O", "O", "O", "O", "O", "Al", "Al", "Al", "Ga", "Ga", "Ga", "Al", "Al", "Al", "Ga", "Ga", "Ga", "Ga", "Ga", "Ga", "Ga", "Ga", "Ga", "Ga", "Ga", "Ga", "Ga", "Ga", "Ga", "O", "O", "O", "O", "O", "O", "O", "O", "O", "O", "O", "O", "O", "O", "O", "O", "O", "O", "O", "O", "O", "O", "O", "O", "O", "O", "O", "O", "O", "O", "O", "O", "O", "O", "O", "O", "In", "In", "In", "Al", "Al", "Al", "Al", "Al", "Al", "Al", "Al", "Al", "Al", "Al", "Al", "Ga", "Ga", "Ga", "Ga", "Ga", "Ga", "Ga", "Ga", "Ga"], "cell": [[14.736743, 0.0, 0.0], [0.0, 3.039, 0.0], [5.952205, 0.0, 27.786447]], "positions": [[3.378862, 0.0, 0.982559], [6.817206, 0.0, 5.599374], [10.25555, 0.0, 10.216189], [10.616387, 1.5195, 1.002012], [14.054731, 1.5195, 5.618827], [2.756332, 1.5195, 10.235642], [13.048662, 0.0, 1.018522], [1.750263, 0.0, 5.635337], [5.188607, 0.0, 10.252152], [5.714154, 1.5195, 0.951101], [9.152498, 1.5195, 5.567916], [12.590842, 1.5195, 10.184731], [8.254055, 0.0, 1.183468], [11.692399, 0.0, 5.800283], [15.130743, 0.0, 10.417098], [0.865079, 1.5195, 1.215454], [4.303423, 1.5195, 5.832269], [7.741767, 1.5195, 10.449084], [9.921033, 0.0, 3.433347], [13.359377, 0.0, 8.050162], [16.797721, 0.0, 12.666977], [2.573265, 1.5195, 3.401361], [6.011609, 1.5195, 8.018176], [9.449953, 1.5195, 12.634991], [5.126425, 0.0, 3.598293], [8.564769, 0.0, 8.215108], [12.003113, 0.0, 12.831923], [12.460933, 1.5195, 3.665714], [15.899277, 1.5195, 8.282529], [4.600878, 1.5195, 12.899344], [14.796225, 0.0, 3.634257], [3.497826, 0.0, 8.251072], [6.93617, 0.0, 12.867887], [7.5587, 1.5195, 3.614803], [10.997044, 1.5195, 8.231618], [14.435388, 1.5195, 12.848433], [5.054068, 0.0, 0.006472], [8.492412, 0.0, 4.623287], [11.930756, 0.0, 9.240102], [12.36268, 1.5195, 0.022532], [1.064281, 1.5195, 4.639347], [4.502625, 1.5195, 9.256162], [13.121019, 0.0, 4.610343], [16.559363, 0.0, 9.227158], [5.260964, 0.0, 13.843973], [5.812408, 1.5195, 4.594283], [9.250752, 1.5195, 9.211098], [12.689096, 1.5195, 13.827913], [14.721225, 0.0, 1.770674], [3.422826, 0.0, 6.387489], [6.86117, 0.0, 11.004304], [7.374949, 1.5195, 1.746745], [10.813293, 1.5195, 6.36356], [14.251637, 1.5195, 10.980375], [3.453862, 0.0, 2.846142], [6.892206, 0.0, 7.462957], [10.33055, 0.0, 12.079772], [10.800138, 1.5195, 2.87007], [14.238482, 1.5195, 7.486885], [2.940083, 1.5195, 12.1037], [13.401447, 0.0, 14.889847], [16.859419, 0.0, 19.535181], [5.580648, 0.0, 24.180515], [6.346023, 1.5195, 14.783421], [9.803995, 1.5195, 19.428755], [13.261967, 1.5195, 24.074089], [8.666731, 0.0, 14.82646], [12.124703, 0.0, 19.471794], [15.582675, 0.0, 24.117128], [16.089045, 1.5195, 15.024824], [4.810274, 1.5195, 19.670158], [8.268246, 1.5195, 24.315492], [3.964332, 0.0, 15.047368], [7.422304, 0.0, 19.692702], [10.880276, 0.0, 24.338036], [11.041765, 1.5195, 15.107868], [14.499737, 1.5195, 19.753202], [17.957709, 1.5195, 24.398536], [5.738719, 0.0, 17.190293], [9.196691, 0.0, 21.835627], [12.654663, 0.0, 26.480961], [12.818924, 1.5195, 17.297908], [16.276896, 1.5195, 21.943242], [19.734868, 1.5195, 26.588576], [15.289891, 0.0, 17.603463], [18.747863, 0.0, 22.248797], [7.469092, 0.0, 26.894131], [8.197398, 1.5195, 17.527772], [11.65537, 1.5195, 22.173106], [15.113342, 1.5195, 26.81844], [10.476261, 0.0, 17.448364], [13.934233, 0.0, 22.093698], [17.392205, 0.0, 26.739032], [17.647518, 1.5195, 17.450813], [6.368747, 1.5195, 22.096147], [9.826719, 1.5195, 26.741481], [15.330752, 0.0, 13.835569], [4.051981, 0.0, 18.480903], [7.509953, 0.0, 23.126237], [7.987592, 1.5195, 13.843355], [11.445564, 1.5195, 18.488689], [14.903536, 1.5195, 23.134023], [8.857702, 0.0, 18.459157], [12.315674, 0.0, 23.104491], [15.773646, 0.0, 27.749825], [15.936639, 1.5195, 18.525833], [19.394611, 1.5195, 23.171167], [2.163635, 1.5195, 0.030054], [10.268976, 0.0, 15.63469], [13.726948, 0.0, 20.280024], [17.18492, 0.0, 24.925358], [17.803576, 1.5195, 15.594654], [6.524805, 1.5195, 20.239988], [9.982777, 1.5195, 24.885322], [13.674623, 0.0, 16.738109], [17.132595, 0.0, 21.383443], [5.853824, 0.0, 26.028777], [6.605707, 1.5195, 16.632469], [10.063679, 1.5195, 21.277803], [13.521651, 1.5195, 25.923137]]}, "structure_after_relaxing_A": {"symbols": ["O", "O", "O", "O", "O", "O", "O", "O", "O", "O", "O", "O", "O", "O", "O", "O", "O", "O", "O", "O", "O", "O", "O", "O", "O", "O", "O", "O", "O", "O", "O", "O", "O", "O", "O", "O", "Al", "Al", "Al", "Ga", "Ga", "Ga", "Al", "Al", "Al", "Ga", "Ga", "Ga", "Ga", "Ga", "Ga", "Ga", "Ga", "Ga", "Ga", "Ga", "Ga", "Ga", "Ga", "Ga", "O", "O", "O", "O", "O", "O", "O", "O", "O", "O", "O", "O", "O", "O", "O", "O", "O", "O", "O", "O", "O", "O", "O", "O", "O", "O", "O", "O", "O", "O", "O", "O", "O", "O", "O", "O", "In", "In", "In", "Al", "Al", "Al", "Al", "Al", "Al", "Al", "Al", "Al", "Al", "Al", "Al", "Ga", "Ga", "Ga", "Ga", "Ga", "Ga", "Ga", "Ga", "Ga"], "cell": [[14.736743, 0.0, 0.0], [0.0, 3.039, 0.0], [5.952205, 0.0, 27.786447]], "positions": [[3.325436, 0.0, 0.94951], [6.817206, 0.0, 5.599374], [10.235498, 0.0, 10.216271], [10.61033, 1.5195, 0.97375], [14.054731, 1.5195, 5.618827], [2.774861, 1.5195, 10.193683], [13.04157, 0.0, 0.997146], [1.750263, 0.0, 5.635337], [5.177041, 0.0, 10.280509], [5.702724, 1.5195, 0.947565], [9.152498, 1.5195, 5.567916], [12.558521, 1.5195, 10.158268], [8.248133, 0.0, 1.163154], [11.692399, 0.0, 5.800283], [15.140623, 0.0, 10.436567], [0.906942, 1.5195, 1.188628], [4.303423, 1.5195, 5.832269], [7.723958, 1.5195, 10.430592], [9.917066, 0.0, 3.419782], [13.359377, 0.0, 8.050162], [17.054599, 0.0, 12.584367], [2.57547, 1.5195, 3.403308], [6.011609, 1.5195, 8.018176], [9.374744, 1.5195, 12.637864], [5.112006, 0.0, 3.58601], [8.564769, 0.0, 8.215108], [11.865554, 0.0, 12.894164], [12.449603, 1.5195, 3.6634], [15.899277, 1.5195, 8.282529], [4.767779, 1.5195, 12.905977], [14.794067, 0.0, 3.613447], [3.497826, 0.0, 8.251072], [7.062922, 0.0, 12.88716], [7.553544, 1.5195, 3.608166], [10.997044, 1.5195, 8.231618], [14.220617, 1.5195, 12.772093], [5.025603, 0.0, 0.012847], [8.492412, 0.0, 4.623287], [11.908438, 0.0, 9.220052], [12.341341, 1.5195, -0.014915], [1.064281, 1.5195, 4.639347], [4.509647, 1.5195, 9.229213], [13.119426, 0.0, 4.592575], [16.559363, 0.0, 9.227158], [5.406959, 0.0, 13.854023], [5.802443, 1.5195, 4.577601], [9.250752, 1.5195, 9.211098], [12.504197, 1.5195, 13.904942], [14.735992, 0.0, 1.730111], [3.422826, 0.0, 6.387489], [6.867474, 0.0, 11.029575], [7.373237, 1.5195, 1.734819], [10.813293, 1.5195, 6.36356], [14.212441, 1.5195, 10.918156], [3.436368, 0.0, 2.816314], [6.892206, 0.0, 7.462957], [10.243176, 0.0, 12.079319], [10.797129, 1.5195, 2.846754], [14.238482, 1.5195, 7.486885], [3.164049, 1.5195, 12.016883], [13.45358, 0.0, 14.922816], [16.859419, 0.0, 19.535181], [5.599538, 0.0, 24.18456], [6.356509, 1.5195, 14.816026], [9.803995, 1.5195, 19.428755], [13.243879, 1.5195, 24.119583], [8.676315, 0.0, 14.848851], [12.124703, 0.0, 19.471794], [15.589425, 0.0, 24.092936], [16.087784, 1.5195, 15.019906], [4.810274, 1.5195, 19.670158], [8.30309, 1.5195, 24.342806], [3.970384, 0.0, 15.072382], [7.422304, 0.0, 19.692702], [10.874603, 0.0, 24.315547], [11.003103, 1.5195, 15.147822], [14.499737, 1.5195, 19.753202], [17.967145, 1.5195, 24.411439], [5.747384, 0.0, 17.212398], [9.196691, 0.0, 21.835627], [12.409738, 0.0, 26.572168], [12.8193, 1.5195, 17.299326], [16.276896, 1.5195, 21.943242], [19.810435, 1.5195, 26.591368], [15.30445, 0.0, 17.615185], [18.747863, 0.0, 22.248797], [7.604401, 0.0, 26.841459], [8.213827, 1.5195, 17.528714], [11.65537, 1.5195, 22.173106], [14.95499, 1.5195, 26.815235], [10.482812, 0.0, 17.471903], [13.934233, 0.0, 22.093698], [17.269566, 0.0, 26.721976], [17.647849, 1.5195, 17.455841], [6.368747, 1.5195, 22.096147], [10.027959, 1.5195, 26.809672], [15.347378, 0.0, 13.812014], [4.051981, 0.0, 18.480903], [7.529805, 0.0, 23.145369], [8.011748, 1.5195, 13.880629], [11.445564, 1.5195, 18.488689], [14.901309, 1.5195, 23.157725], [8.861984, 0.0, 18.478608], [12.315674, 0.0, 23.104491], [15.631088, 0.0, 27.746038], [15.946513, 1.5195, 18.54016], [19.394611, 1.5195, 23.171167], [2.347558, 1.5195, -0.045749], [10.253389, 0.0, 15.678743], [13.726948, 0.0, 20.280024], [17.171495, 0.0, 24.905814], [17.795289, 1.5195, 15.60114], [6.524805, 1.5195, 20.239988], [10.025393, 1.5195, 24.93714], [13.691937, 0.0, 16.769145], [17.132595, 0.0, 21.383443], [5.940056, 0.0, 26.030086], [6.61011, 1.5195, 16.660178], [10.063679, 1.5195, 21.277803], [13.309991, 1.5195, 26.005616]]}}, "run_times": ["r²SCAN relaxation of a strained layer in the DFT code, 2 runs (20 atoms): 30 to 40 s each on 16 vCPUs (AMD EPYC, Intel Xeon).", "r²SCAN bands and permittivity of a strained layer in the DFT code, 2 runs (20 atoms): 39 to 51 s each on 16 vCPUs (AMD EPYC).", "r²SCAN, HSE06, dielectric-dependent hybrid and spin–orbit levels of a strained layer in the DFT code, 2 runs (20 atoms): 39 to 83 s each on 16 vCPUs (AMD EPYC).", "r²SCAN relaxation of the superlattice (120 atoms): 51 s on 16 vCPUs (AMD EPYC)."]}